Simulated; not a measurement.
{"formula": "LaZrIn2", "space_group": "P4/mmm", "property": "Bader charges", "method": {"name": "r²SCAN, with Bader's analysis of the density", "program": "our DFT code", "known_error": "In our tests on over 100 crystals, our DFT code's and VASP's mean charges of an element differed by 0.01 e in the median, and by about 0.3 e at most, in perchlorates, where our DFT code's match a calculation with all the electrons."}, "notes": ["A Bader charge is not an oxidation state: in a salt it's usually smaller, and in an alloy it also counts how the atoms share the space.", "Our own script averages the atoms' charges, and gives any maximum of the density on a bond between two like atoms of a non-metal or metalloid to those atoms.", "Electrons between the atoms, as in an electride, count as an atom's unless the density has a maximum there."], "structure": {"cell": {"a": 3.34, "c": 9.107}, "sites": [["La", "1a", 0, 0, 0], ["Zr", "1b", 0, 0, 0.5], ["In", "2h", 0.5, 0.5, 0.2732]], "relaxed_in": "r²SCAN", "starting_structure": "a calculated one from the Alexandria database"}, "values": {"mean_charges_e": {"La": 0.96, "Zr": 0.91, "In": -0.94}, "mean_basin_volumes_Å3": {"La": 24.6, "Zr": 19.4, "In": 28.8}}, "ground_state": {"method": "r²SCAN", "program": "our DFT code", "energy_above_hull_meV_per_atom": 77, "magnetic_order": "none"}, "run_times": {"this_property": ["Our DFT code, r²SCAN single point with Bader charges (4 atoms, 2,312 k-points): 34 s on 4 vCPUs (Intel Xeon)."]}}